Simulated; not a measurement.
{"formula": "RbCuO2", "space_group": "Cmcm", "property": "surface energy and band edges", "of": {"face": "(0 1 0)", "termination": "Rb, with 2 O at 1.06 Å beneath it as cut"}, "method": {"name": "r²SCAN on a slab, with HSE06 for the band edges that are marked so", "program": "dft", "known_error": "In our tests on ten faces, ionisation energies were on average 0.4 eV off in HSE06 and 0.8 in r²SCAN, and up to 1.1 and 1.7 too low (MgO), and seven faces' affinities 0.3 and 0.4 eV off on average, and up to 0.9 and 1.2; the surface energy is untested."}, "notes": ["The cut breaks 15.3 Rb–O (2.81 Å) bonds per nm², for the two new faces together.", "The slab is bare and stoichiometric. A learned potential (PET-OMat) chose its cut and starting positions, from which r²SCAN relaxed it, with its middle held. A reconstruction may have been missed.", "The remaining notes are on the crystal's structure and ground state.", "In our tests on oxides and fluorides of Cu or Ag that is beyond divalent, the gap in r²SCAN was typically 45 to 65% narrower than HSE06's, which may itself be too wide."], "structure": {"cell": {"a": 4.84, "b": 11.878, "c": 5.407}, "sites": [["Rb", "4c", 0, 0.1915, 0.25], ["Cu", "4c", 0, 0.498, 0.25], ["O", "8f", 0, 0.3976, -0.0038]], "relaxed_in": "r²SCAN", "starting_structure": "a measured one from the Crystallography Open Database", "slab": {"atoms": 32, "thickness_A": 23.8, "surface_cell": {"a": 4.84, "b": 5.41, "gamma": 90.0}}}, "values": {"surface_energy_J_per_m2": 0.32, "ionisation_energy_eV": 3.18, "electron_affinity_eV": 1.85, "ionisation_energy_hse06_eV": 4.39, "electron_affinity_hse06_eV": 1.37, "gap_at_face_eV": 1.32, "tensile_surface_stress_averaged_over_directions_N_per_m": 0.4, "outer_atoms_move_out_from_slab_middle_A": {"Rb": -0.16}}, "ground_state": {"method": "r²SCAN", "program": "dft", "energy_above_hull_meV_per_atom": 0, "magnetic_order": "none"}, "run_times": {"this_property": ["The learned potential PET-OMat, first guess at the structure, which DFT may not use (8 atoms): 8 s on 4 vCPUs (AMD EPYC).", "The learned potential PET-OMat, screening and relaxations of candidate slabs, 3 runs (at most 128 atoms): from 45 s (1 face) to 3.3 min (13 faces) on 16 vCPUs, summing to 4.8 min.", "r²SCAN relaxation in a fixed cell (24 atoms, 9 k-points, cell with vacuum, 4 steps): 50 s on 4 vCPUs (Intel Xeon Platinum 8124M).", "r²SCAN relaxation in a fixed cell, 5 runs (cell with vacuum): from 6 s (24 atoms, 12 k-points, 3 steps) to 33 s (64 atoms, 10 k-points, 4 steps) on 16 vCPUs, summing to 77 s.", "r²SCAN single point, 9 runs: from 9 s (8 atoms, 100 k-points) to 43 s (24 atoms, 16 k-points, cell with vacuum) on 4 vCPUs, summing to 3.4 min.", "r²SCAN single point, 3 runs (cell with vacuum): from 20 s (64 atoms, 18 k-points) to 29 s (40 atoms, 16 k-points) on 16 vCPUs, summing to 70 s.", "r²SCAN single point with band energies, 3 runs (cell with vacuum): from 43 s (40 atoms, 16 k-points, bands at 22 k-points) to 54 s (64 atoms, 18 k-points, bands at 18 k-points) on 16 vCPUs (Intel Xeon), summing to 2.3 min.", "r²SCAN single point with band energies, 2 runs (8 atoms, bands at 1 k-point): 8 s (135 k-points) and 8 s (48 k-points) on 4 vCPUs (Intel Xeon).", "HSE06 single point with band energies (8 atoms, 135 k-points, bands at 5 k-points): 10 s on 16 vCPUs (AMD EPYC).", "HSE06 single point, 3 runs (cell with vacuum): from 17 s (24 atoms, 9 k-points) to 69 s (40 atoms, 6 k-points) on 16 vCPUs, summing to 1.7 min.", "Together these used 3.4 vCPU-hours.", "These runs were for 3 cuts of its faces together."]}}